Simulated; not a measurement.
{"reaction": "CdBr → Cd + Br", "what": "Loss of Br from cadmium monobromide as a radical, in the gas", "about": "Each species is calculated as one uncharged molecule in vacuum, in its lowest form found, whatever its form in a real solid, liquid or vapour. Molecules are chosen to fill series, and some have never been made.", "series": ["Loss of Br from MBr as a radical, in the gas", "Loss of X from CdX as a radical, in the gas"], "method": {"program": "The DFT code, in Gaussian basis sets, with all electrons and scalar relativity (X2C).", "structures": "Shapes, conformers and spins were searched with the learned potential OrbMol-v2. The lowest few of each spin were then relaxed in PBE0-D3(BJ), which also gave the harmonic vibrations. That used x2c-TZVPPall on C and H, and the energies' basis on other atoms.", "energies": "Single points on those structures, each with a search for lower electronic states, in x2c-TZVPPall (quadruple zeta from K on) with added diffuse functions, and with no counterpoise correction. Open shells are unrestricted, and so is a singlet where that lowers it. Each species has the spin that is lowest in ωB97M-V, which is the main method. ωB97M(2) is a double hybrid.", "CCSD(T)": "On restricted Hartree–Fock orbitals, in x2c-TZVPPall, plus MP2's change on going to x2c-QZVPPall with added diffuse functions. Hf to Hg instead have cc-pwCVTZ-PP and cc-pwCVQZ-PP, with core potentials. The valence is correlated, with any shells just under it, and the rest is frozen. It isn't extrapolated to a complete basis.", "thermal_terms": "An ideal gas at 1 bar, of rigid rotors with PBE0-D3(BJ)'s unscaled harmonic vibrations. The entropy of modes under about 100 cm⁻¹ is damped by Grimme's formula. Only one conformer counts, so entropies and free energies of floppy molecules are rough. All the methods share these terms, and the spin–orbit shift.", "charges_and_bond_orders": "Intrinsic charges and spin populations come from the DFT code's own form of intrinsic atomic orbitals, and bond orders are Wiberg–Mayer indices in similar orbitals.", "spin_orbit_coupling": "Its shift is that of self-consistent two-component PBE0, in a triple-zeta basis with spin–orbit core potentials on heavy atoms. A light degenerate radical has its first-order lowering instead, and a free F, Cl or Br atom has its hydride's shift plus that lowering (an atom's from the DFT code's built-in PBE atom)."}, "check_against_measurements": "On 36 measured main-group bond enthalpies (nearly all to H, halogens or alkyls, and none of them to Ga or In), ωB97M-V is off by a mean of 10 kJ/mol (3.1%), and passes the marks that were set beforehand. Its changes between like molecules are 18% off, and 40 of the 40 clear ones have the right sign. The other methods' mean errors are PBE0-D3(BJ) 4.7% on 39, r²SCAN-D4 5.4% on 39, ωB97M(2) 3.3%, CCSD(T) 3.3% on 38. Cases that the two ωB97M functionals were probably fitted to don't count for those.", "check_of_the_search": "Of 139 random reactions that were searched again, with 2.5 times the effort and other random starts, 0 of 263 species and 2 of 32 saddles came out over 4 kJ/mol lower. The largest fall in a barrier was 41 kJ/mol (13%). The reaction enthalpies moved by a mean of 0.1 kJ/mol (0.04%). That leaves out 1 whose repeat hadn't ended.", "products_less_reactants": {"enthalpy_at_298_K_kJ_per_mol": {"ωB97M-V": 147.1, "PBE0-D3(BJ)": 158.3, "r²SCAN-D4": 169.1, "ωB97M(2)": 148.5, "CCSD(T)": 133.0}, "agreement": "The 5 values agree on its sign. They span 36 kJ/mol, or 25% of ωB97M-V's.", "its_parts_kJ_per_mol": {"ωB97M-V electronic energy": 161.0, "spin–orbit shift": -14.9, "PBE0-D3(BJ) zero-point energy": -1.3, "heating to 298 K": 2.3}, "PBE0-D3(BJ)_entropy_at_298_K_J_per_mol_K": 78, "ωB97M-V_Gibbs_energy_at_1_bar_kJ_per_mol": {"298 K": 124, "500 K": 108, "700 K": 92}, "D3(BJ)_dispersion's_part_of_PBE0's_value_kJ_per_mol": 3.7}, "the_broken_bond_in_PBE0-D3(BJ)": {"ligand": "Br", "distances_Å": {"Cd–Br": 2.491}, "bond_order": 0.54, "relaxed_force_constant_N_per_m": 132, "ligand's_intrinsic_charge_e": -0.71, "ligand's_Bader_charge_e": -0.52, "electronic_energy_to_part_the_unrelaxed_fragments_kJ_per_mol": 171, "their_relaxation_afterwards_kJ_per_mol": {"the rest": 0, "the ligand": 0}}, "ceilings_on_the_rate": {"method": "A rough ceiling, as no path was searched: the equilibrium constant, times the rate at which the two products would rejoin if every collision of hard spheres 5 Å across did so, and at most kT/h. A barrier to rejoining, a change of spin or the need to line up makes the real rate lower, perhaps by powers of ten. It's the forward rate alone, in the high-pressure limit, so a small molecule at a reactor's pressure can be far slower, and a surface far faster. The rates aren't checked against measurements, and an error of 10 kJ/mol changes one 8-fold at 300 °C. The methods share their entropies, whose error can be tenfold too, and isn't in the spread.", "200 °C": {"log10_of_the_rate_per_s": {"ωB97M-V": -2.4, "PBE0-D3(BJ)": -3.6, "r²SCAN-D4": -4.8, "ωB97M(2)": -2.5, "CCSD(T)": -0.8}, "spread_across_methods_in_powers_of_ten": 4.0, "in_ωB97M-V": {"set_by": "the products' parting", "ΔH_kJ_per_mol": 148, "log10_of_the_prefactor_of_exp(−ΔH/RT)_per_s": 13.9}}, "300 °C": {"log10_of_the_rate_per_s": {"ωB97M-V": 0.4, "PBE0-D3(BJ)": -0.6, "r²SCAN-D4": -1.6, "ωB97M(2)": 0.3, "CCSD(T)": 1.7}, "spread_across_methods_in_powers_of_ten": 3.3, "in_ωB97M-V": {"set_by": "the products' parting", "ΔH_kJ_per_mol": 148, "log10_of_the_prefactor_of_exp(−ΔH/RT)_per_s": 13.9}}, "400 °C": {"log10_of_the_rate_per_s": {"ωB97M-V": 2.4, "PBE0-D3(BJ)": 1.5, "r²SCAN-D4": 0.7, "ωB97M(2)": 2.3, "CCSD(T)": 3.5}, "spread_across_methods_in_powers_of_ten": 2.8, "in_ωB97M-V": {"set_by": "the products' parting", "ΔH_kJ_per_mol": 149, "log10_of_the_prefactor_of_exp(−ΔH/RT)_per_s": 13.9}}}, "species": [{"species": "CdBr", "name": "cadmium monobromide", "formula": "BrCd", "spin": "doublet", "⟨S²⟩_in_ωB97M-V": 0.755, "starts_relaxed": {"by the learned potential": 8, "by DFT, until clearly higher": 1}, "in_PBE0-D3(BJ)": {"bonds_to_the_centre": [{"ligand": "Br", "count": 1, "distances_Å": {"Cd–Br": 2.491}, "bond_order": 0.54, "relaxed_force_constant_N_per_m": 132, "ligand's_intrinsic_charge_e": -0.71}], "centre's_charge_e": {"intrinsic": 0.71, "Bader": 0.52}, "centre's_intrinsic_spin_population": 0.71, "dipole_moment_D": 3.31, "highest_filled_level_eV": -6.4, "orbital_gap_eV": 2.63, "zero_point_energy_kJ_per_mol": 1.3, "entropy_at_298_K_J_per_mol_K": 265, "strongest_harmonic_infrared_bands_[cm⁻¹,km/mol]": [[219, 18]], "atoms_Å": "Cd 0.000 0.000 0.000; Br -2.453 -0.217 -0.378"}}, {"species": "Cd", "name": "cadmium atom", "formula": "Cd", "spin": "singlet", "spins_tried": ["singlet", "triplet"], "in_PBE0-D3(BJ)": {"dipole_moment_D": 0.0, "highest_filled_level_eV": -6.33, "orbital_gap_eV": 5.69, "zero_point_energy_kJ_per_mol": 0.0, "entropy_at_298_K_J_per_mol_K": 168, "atoms_Å": "Cd 0.000 0.000 0.000"}}, {"species": "Br", "name": "bromine atom", "formula": "Br", "smiles": "[Br]", "spin": "doublet", "⟨S²⟩_in_ωB97M-V": 0.752}], "run_times": ["search over shapes, conformers and spins, with the learned potential OrbMol-v2 (2 atoms): 12 s on 4 vCPUs (AMD EPYC).", "PBE0-D3(BJ) relaxations and vibrations, in the DFT code, 3 runs (1 to 2 atoms): 7 to 54 s each on 4 vCPUs (AMD EPYC, Intel Xeon).", "single points in four functionals, with PBE0's charges and bond orders, in the DFT code, 3 runs (1 to 2 atoms): 12 to 53 s each on 4 vCPUs (AMD EPYC, Intel Xeon).", "PBE0 single points without and with spin–orbit coupling, in the DFT code, 3 runs (1 to 2 atoms): 3 to 32 s each on 4 vCPUs (AMD EPYC).", "CCSD(T) in a triple-zeta basis, and MP2 in a quadruple-zeta one, in the DFT code, 3 runs (1 to 2 atoms): 4 to 27 s each on 4 vCPUs (AMD EPYC).", "PBE0-D3(BJ) single points of the two unrelaxed fragments, in the DFT code (1 atoms): 9 s on 4 vCPUs (AMD EPYC)."]}